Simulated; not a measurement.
{"formula": "Ti6Ni16Si7", "space_group": "Fm-3m", "property": "dilute substitutional solute", "of": {"solute": "B", "on_the_site_of": "Si"}, "method": {"name": "r²SCAN supercell, relaxed in a fixed cell and corrected for its strain", "program": "dft", "known_error": "In pure non-magnetic metals, plain r²SCAN missed 22 measured heats of solution by 0.13 eV on average and up to 0.5, 32 changes of volume by 0.6 Å³ and up to 3.8, with transition metals' the worst, and 18 bindings with a vacancy by 0.07 eV and up to 0.2, and all three heats at saturation were 0.3 to 0.7 eV too high; no compound was checked."}, "notes": ["One atom of B took the place of one of Si in a supercell of 116 atoms that repeats every 11.1 Å, and the atoms were relaxed in the fixed cell. Each of two unlike sites was calculated.", "An element's sites are numbered in the order in which the structure lists them."], "caution": "Some of these results are doubtful; see the notes after them.", "structure": {"cell": {"a": 11.086}, "sites": [["Ti", "24e", 0.2978, 0, 0], ["Ni", "32f", 0.1178, 0.1178, 0.1178], ["Ni", "32f", 0.3339, 0.3339, 0.3339], ["Si", "4a", 0, 0, 0], ["Si", "24d", 0, 0.25, 0.25]], "relaxed_in": "r²SCAN", "starting_structure": "a calculated one from the Materials Project"}, "values": {"replaces": "Si", "site": ["Si", "4a", 0, 0, 0], "heat_of_solution_from_its_element_eV": -0.43, "chemical_potential_of_the_replaced_atom_for_that_heat_from_its_element_eV": -1.51, "heat_of_solution_at_saturation_eV": 0.56, "change_of_volume_Å3_per_solute_atom": -7.6}, "ground_state": {"method": "r²SCAN", "program": "dft", "energy_above_hull_meV_per_atom": 0, "magnetic_order": "none"}, "notes_on_the_results": {"notes": ["Its heat of solution on Si1 is −0.43 eV, counted from α-rhombohedral B (space group R-3m), so dissolving it gives off heat. That is for the growth of the host that favours the solute most, with a chemical potential, counted from the element at 0 K, of −1.51 eV for Si, in equilibrium with solid TiNi₃ from the Materials Project and solid TiNiSi from the Materials Project. The heat would be 0.07 eV on Si2. At saturation the heat on Si1 is 0.56 eV, with chemical potentials, counted from the elements at 0 K, of −0.92 eV for B and −1.43 eV for Si, in equilibrium with solid TiNi₃ from the Materials Project, solid TiB₂ from the Materials Project and solid Ti₃Ni₂₀B₆ from the Materials Project. The higher the heat at saturation, the less dissolves there. The other elements' sites weren't calculated, and may be cheaper.", "With the B on Si1, relaxing moves the nearest atoms: 8 Ni by 0.10 Å inwards. The B stays on the site, and as nearest neighbours has 8 Ni at 2.16 Å. By the cell's stress and the host's bulk modulus, each atom of B would shrink the crystal by 7.6 Å³, or 65% of a mean atom's volume. For the fixed cell's strain, 0.02 eV has been taken off its energy there. For a large misfit, larger cells changed the heats by up to 0.2 eV in our three tests, and may change them by more. This state has no moments, and no run started with one on the solute.", "On Si2 the B would change the volume by −6.4 Å³, and has 8 Ni at 2.14 to 2.42 Å.", "No site between the atoms was calculated, and B usually prefers one in a metal. Each cell was relaxed again after the B had been pushed 0.3 Å off its place, so that no symmetry could hold it. That gained no more than 0.02 eV. A lower form may still have been missed. Zero-point motion and the entropy of vibrations are left out."]}, "run_times": {"this_property": ["Choice of a supercell, 2 runs: 1 to 2 s each on 16 vCPUs (AMD EPYC).", "r²SCAN single point (29 atoms, 432 k-points): 45 s on 4 vCPUs (Intel Xeon Platinum 8375C).", "r²SCAN single point, 6 runs: from 12 s (29 atoms, 432 k-points) to 3.8 min (116 atoms, 108 k-points) on 16 vCPUs (Intel Xeon), summing to 10 min.", "r²SCAN relaxation in a fixed cell, 6 runs (116 atoms, 3×3×3 k-mesh): from 34 s (4 steps) to 13 min (6 steps) on 16 vCPUs (Intel Xeon), summing to 27 min.", "Together these used 9.9 vCPU-hours.", "Its runs, timed or not, include those on the perfect crystal, but not any shared ones behind its elements' energies and its competing phases."]}}